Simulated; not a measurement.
{"formula": "La4AgAuN", "space_group": "Cmcm", "property": "optical response and colour of a metal", "method": {"name": "r²SCAN", "program": "dft", "known_error": "In our tests on 21 metals, its reflectance near 633 nm missed the measured one by 4 percentage points in the median, but by 19 to 28 in copper, TiN and AuAl₂, and in an earlier test by 38 in VN."}, "notes": ["The spectrum is that of independent particles, without local fields or spin–orbit coupling. The free electrons' damping isn't calculated, but taken as 0.1 eV. The transitions between bands are smeared by 0.1 eV, and their lifetimes, which would smooth peaks and dips, are left out.", "A reflectance is a flat surface's at normal incidence, and the colour is that of its mirror reflection in daylight. They and ε are means over polarisations. The film is free-standing and has that mean ε, and the sunlight is AM1.5G. The sphere is far smaller than the wavelength, and a value for a range is a mean over photon energy.", "r²SCAN misplaces the f levels of La, so the transitions from or to them are unreliable.", "The lowest plasmon is taken as the first energy at which ε₁ rises through zero with an ε₂ under 2, or under 5 if that zero is sharp. The strongest peak of energy loss can lie far higher. Over 8 eV ε₁ often grazes zero, so the plasmon can be many eV wide, and another zero could have counted. Its energy hasn't been tested against measurement."], "structure": {"cell": {"a": 7.212, "b": 14.986, "c": 7.213}, "sites": [["La", "4c", 0, 0.0713, 0.25], ["La", "4c", 0, 0.4237, 0.25], ["La", "8d", 0.25, 0.25, 0], ["Ag", "4c", 0, 0.6213, 0.25], ["Au", "4c", 0, 0.8759, 0.25], ["N", "4c", 0, 0.2535, 0.25]], "relaxed_in": "r²SCAN", "starting_structure": "a calculated one from the Alexandria database"}, "values": {"unscreened_plasma_energy_of_free_electrons_eV": 2.74, "least_unscreened_plasma_energy_over_polarisations_eV": 1.59, "polarisation_of_plasmon_and_onset": "along c", "lowest_plasmon_eV": 11.02, "interband_onset_eV": null, "reflectance_percent": {"450 nm": 46, "550 nm": 51, "633 nm": 54, "650 nm": 54}, "permittivity_at_633_nm": {"ε1": -2.7, "ε2": 16}, "interband_ε2": {"0.5 eV": 43, "0.75 eV": 25, "1 eV": 24, "1.25 eV": 18, "1.5 eV": 15, "2 eV": 15, "3 eV": 6.5, "5 eV": 6.6}, "plasmonic_quality_−ε1/ε2_at_633_nm": 0.17, "colour_CIELAB": {"L*": 77, "a*": 1, "b*": 6, "C*": 6}, "sunlight_absorbed_by_an_opaque_piece_percent": 47, "daylight_through_a_10_nm_film_percent": 35, "width_of_hyperbolic_range_eV": 0.0, "absorption_of_a_small_sphere_in_water_um2_per_um3": {"400 to 700 nm": 28, "700 to 1350 nm": 7.8}, "mean_interband_ε2_from_800_to_2500_nm": 23}, "ground_state": {"method": "r²SCAN", "program": "dft", "energy_above_hull_meV_per_atom": 67, "magnetic_order": "none"}, "notes_on_the_results": {"notes": ["The free electrons' plasma energy is 2.74 eV (3.1 along a, 1.6 along b and 3.2 along c). The plasmon is given for light polarised along c, where the crystal conducts best. That polarisation's ε₁ first rises through zero at 3.28 eV, but with an ε₂ of 4.9 that is too damped to count as a plasmon. With such a loss a zero counts only if its width is under a fifth of its energy, and this one's width is 2.57 eV. The lowest zero that is sharp, or has little loss, is the plasmon at 11.02 eV.", "Up to 8 eV, the mean ε₂ of the transitions between bands has a local peak of 6.6 at 5.0 eV. For light polarised along c, the ε₂ of the transitions between bands is already over 1 at 0.3 eV, the lowest energy that is looked at, so no onset is given. A clear window, in which it stays under 1 just above the plasmon, is looked for only where the plasmon lies under 5 eV.", "At 633 nm, depending on the polarisation, it reflects 54% along a, 53% along b and 56% along c, a contrast of 3 points.", "Between 0.5 and 5 eV, a small sphere of it in water absorbs with its most prominent peak at 4.24 eV, where its cross-section for each volume is 54 μm² per μm³ and ε is 0.28 + 4.6i for the polarisation that absorbs most. The sphere's plasmon needs ε₁ near −3.5 and a small ε₂.", "From 5.35 eV to 6.19 eV, ε₁ is negative for one polarisation and positive for another, and that is the widest of several such stretches. But to count as hyperbolic it has to be larger in size than ε₂ in both, and no such range is 0.05 eV wide. Within that stretch it comes nearest at 5.64 eV, where ε is 1.1 + 5.0i along a, −1.7 + 7.2i along b and 0.91 + 5.0i along c."]}, "run_times": {"this_property": ["r²SCAN single point with independent-particle optics (14 atoms, 144 k-points, 36-point k-mesh for the optics, 291 bands, k·p interpolation between the k-points): 6.0 min on 4 vCPUs (Intel Xeon)."]}}